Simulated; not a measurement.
{"formula": "ZrSi2", "space_group": "Cmcm", "property": "relaxed structure and ground state", "method": {"name": "r²SCAN0", "program": "dft", "in_general": "The crystal is relaxed with density functional theory in a plane-wave PAW code, using r²SCAN0, a hybrid of r²SCAN with a quarter of exact exchange, with spin. DFT starts from a learned potential's guess (PET-MAD or PET-OMat) where that lies near the starting structure, and from the starting structure too where the guess goes far. A few collinear magnetic orders are tried wherever a moment survives, and the relaxation keeps the starting symmetry unless such an order lowers it. All this is at 0 K, for perfectly ordered crystals, without zero-point energy, spin–orbit coupling, a Hubbard U or long-range dispersion forces. Here r²SCAN relaxes each crystal first and searches its magnetic orders. r²SCAN0 then relaxes it again on a coarser k-mesh, and its energy is corrected to the usual mesh by the change that r²SCAN shows between the two. In HSE06, where we tested it, that leaves an error of about 2 meV per atom in an insulator, and up to 20 in a metal. Where both functionals give a crystal no moments and a gap of over 0.15 eV, and r²SCAN shows that the coarser mesh displaces its structure, that is corrected in the same way."}, "notes": ["r²SCAN0 began from r²SCAN's result, and ran on a coarser k-mesh. Its energy is corrected to the usual mesh by the change that r²SCAN shows between the two, which in a metal leaves it uncertain by 5 to 20 meV per atom."], "structure": {"cell": {"a": 3.678, "b": 14.775, "c": 3.644}, "sites": [["Zr", "4c", 0, 0.106, 0.25], ["Si", "4c", 0, 0.4478, 0.25], ["Si", "4c", 0, 0.7495, 0.25]], "relaxed_in": "r²SCAN0", "starting_structure": "a measured one from the Crystallography Open Database", "before_relaxation": {"space_group": "Cmcm", "cell": {"a": 3.706, "b": 14.735, "c": 3.672}, "sites": [["Zr", "4c", 0, 0.1054, 0.25], ["Si", "4c", 0, 0.4478, 0.25], ["Si", "4c", 0, 0.7504, 0.25]]}}, "values": {"volume_Å3_per_atom": 16.5, "density_g_per_cm3": 4.94, "formation_energy_eV_per_atom": -0.701, "band_gap_eV": 0.0, "magnetic_order": "none"}, "measured": ["Measured at an unlisted temperature: a = 3.706 Å, b = 14.735 Å and c = 3.672 Å (Zatorska et al., Journal of Alloys and Compounds 346, 154, 2002; COD 1532424). The relaxed volume is 1.2% smaller. In the measured cell, the relaxed fractional coordinates put every atom within 0.02 Å of its measured place."], "notes_on_the_results": {"notes": ["Relaxed ZrSi₂: space group Cmcm, 6 atoms in the primitive cell, 16.50 Å³ per atom, 4.94 g/cm³", "Neighbours: Zr has 10 Si (4 at 2.71, 4 at 2.81 and 2 at 2.97 Å) and 6 Zr (2 at 3.62, 2 at 3.64 and 2 at 3.68 Å). Si1 has 2 Si at 2.39 Å (100° apart) and 6 Zr (4 at 2.71 and 2 at 2.97 Å). Si2 has 4 Si at 2.59 Å and 4 Zr at 2.81 Å.", "Formation energy: −0.701 eV per atom, from ω-Zr (space group P6/mmm; r²SCAN0 puts this form 18 meV per atom lower than hcp Zr) and Si (space group Fd-3m).", "Magnetism: no moments. No lower state with moments came from a search in r²SCAN.", "r²SCAN had relaxed the crystal to 16.75 Å³ per atom.", "Band gap (r²SCAN0): none, so it is a metal."]}, "run_times": {"this_calculation": ["r²SCAN single point, 7 runs (6 atoms): from 3 s (189 k-points) to 20 s (896 k-points) on 4 vCPUs, summing to 84 s.", "r²SCAN relaxation (6 atoms, 384 k-points, 5 steps): 23 s on 4 vCPUs (Intel Xeon).", "r²SCAN relaxation (6 atoms, 896 k-points, 4 steps): 14 s on 16 vCPUs (Intel Xeon).", "r²SCAN0 relaxation (6 atoms, 189 k-points, 7 steps): 8.0 min on 16 vCPUs (Intel Xeon).", "Together these used 2.3 vCPU-hours."]}}